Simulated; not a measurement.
{"formula": "LuAgTe2", "space_group": "P-3m1", "property": "relaxed structure and formation energy", "method": {"name": "r²SCAN+rVV10", "program": "our DFT code"}, "notes": ["A learned potential took the relaxation's first steps, and DFT finished it. No distortion of lower symmetry was looked for, except any that an order of spins or orbitals brings, so the crystal may be unstable against one.", "The values with spin–orbit coupling rest on a further run, with no atom moved. All the others leave it out. In our tests on six compounds, our DFT code and VASP differed by 0.01 eV per atom on average in the coupling's effect on the formation energy.", "The hull is built from a list of measured and predicted phases of these elements, in the same method. Most of those were relaxed by a learned potential and then loosely by DFT, which in a few left the potential's cell as it was.", "In our tests the cohesive energies of 22 transition metals missed by 0.4 eV per atom on average, and a compound carries its elements' errors in proportion.", "The formation energy is relative to fcc Ag, hcp Lu (ferromagnetic in r²SCAN+rVV10, unlike the real metal; the moments lower that metal by about 25 meV per Lu atom) and trigonal Te.", "r²SCAN+rVV10 puts Cu's and Ag's filled d levels too high, so such a compound's gap is typically 0.6 to 1.1 eV too narrow, and can close.", "With spin–orbit coupling a gap in r²SCAN+rVV10 is usually too narrow, so it needn't be nearer the real one than the gap without."], "structure": {"cell": {"a": 4.274, "c": 6.936}, "sites": [["Ag", "1a", 0, 0, 0], ["Lu", "1b", 0, 0, 0.5], ["Te", "2d", "1/3", "2/3", 0.2489]], "relaxed_in": "r²SCAN+rVV10", "before_relaxation": {"source": "a calculated one from the Alexandria database", "space_group": "P-3m1", "cell": {"a": 4.324, "c": 6.977}, "sites": [["Ag", "1a", 0, 0, 0], ["Lu", "1b", 0, 0, 0.5], ["Te", "2d", "1/3", "2/3", 0.2494]]}}, "values": {"formation_energy_eV_per_atom": -0.991, "energy_above_hull_meV_per_atom": 8, "cohesive_energy_eV_per_atom": 4.18, "band_gap_eV": 0.87, "gap_is_direct": false, "least_direct_gap_eV": 1.54, "density_g_per_cm3": 8.14, "volume_Å3_per_atom": 27.44, "magnetic_order": "none", "formation_energy_with_spin_orbit_eV_per_atom": -0.98, "band_gap_with_spin_orbit_eV": 0.6, "least_direct_gap_with_spin_orbit_eV": 1.39, "dimensions_of_bonding": 3, "is_polar": false, "nearest_neighbours_Å": {"Ag–Te": 3.01, "Lu–Te": 3.02}, "neighbours": {"Ag": "6 Te at 3.01 Å and 2 Lu at 3.47 Å [AgTe₆ octahedron]", "Lu": "6 Te at 3.02 Å and 2 Ag at 3.47 Å [LuTe₆ octahedron]", "Te": "3 Ag at 3.01 Å and 3 Lu at 3.02 Å"}, "lowest_mixture_of_other_formulas": [{"formula": "Lu2Te3", "space_group": "Fddd", "share_of_atoms": 0.625, "formation_energy_eV_per_atom": -1.55, "structure_is_from": "the Materials Project"}, {"formula": "Ag2Te", "space_group": "P2_1/c", "share_of_atoms": 0.375, "formation_energy_eV_per_atom": -0.081, "structure_is_from": "the Materials Project"}], "energy_above_that_mixture_meV_per_atom": 8}, "measured": ["Measured on AgLuTe2 (trigonal, CuScS2 type, P3m1): density 8.06 g/cm³ (X-ray)."], "notes_on_the_results": {"notes": ["Through its 6 Te, Ag shares faces with 2 Lu, edges with 6 Ag, and corners with 12 Lu. Through its 6 Te, Lu shares faces with 2 Ag, edges with 6 Lu, and corners with 12 Ag.", "Another structure of this formula, one built by analogy with a form of TmAgTe₂, in space group P-42_1m, lies 4 meV per atom below the crystal, which counts as a tie, and its volume is about 2% larger.", "No moments survive from a start with parallel spins.", "The band gap is indirect, from A to L. The least direct gap lies at L."], "on_the_method": {"known_error": "On compounds with a large volume per atom in our tests, it missed measured formation enthalpies by 0.06 eV per atom and volumes by 1.7% on average. Its competing phases and elements may have used any of our builds. Put on one zero, their energies agreed within 0.13 meV per atom in nine of ten, but about one magnetic run in fifty ended in another state."}}, "run_times": {"relaxation_and_ground_state": ["The learned potential PET-MAD, first guess at the structure, which DFT may not use (4 atoms): 10 s on 4 vCPUs (Intel Xeon).", "Our DFT code, r²SCAN+rVV10 single point, 3 runs (4 atoms): from 9 s (108 k-points, spin-polarised) to 12 s (450 k-points) on 4 vCPUs (Intel Xeon), summing to 30 s.", "Our DFT code, r²SCAN+rVV10 relaxation (4 atoms, 108 k-points, 5 steps): 13 s on 4 vCPUs (Intel Xeon).", "Our DFT code, r²SCAN+rVV10 single point with band energies, 2 runs (4 atoms, 243 k-points): 12 s (bands at 174 k-points) and 12 s (bands at 42 k-points) on 4 vCPUs (Intel Xeon).", "Our DFT code, r²SCAN+rVV10+SOC single point with band energies (4 atoms, 144 k-points, bands at 10 k-points): 21 s on 4 vCPUs (Intel Xeon).", "Our DFT code, r²SCAN+rVV10+SOC single point with band energies (4 atoms, 144 k-points, with a search for the band edges over many further k-points): 4 s on 16 vCPUs (AMD EPYC).", "Together these used 7.6 vCPU-minutes."]}}